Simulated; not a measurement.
{"formula": "Hf2TaPd", "space_group": "P4/mmm", "property": "plasma frequency and Fermi velocity", "method": {"name": "r²SCAN", "program": "The DFT code and BoltzTraP2 26.3.1", "known_error": "In our tests on 28 metals, its plasma frequencies missed the measured ones by 13% in the median and were mostly too high, most of all in the magnets Fe and FeSn, at 1.7 and 2.6 times the measured."}, "notes": ["BoltzTraP2 interpolated the bands from 252 irreducible k-points. The sums over the Fermi surface are at 300 K, without spin–orbit coupling. The plasma frequency is Drude's, unscreened. All electrons are taken to have one mean free path λ, which isn't calculated. Correlations that make electrons heavier are left out."], "structure": {"cell": {"a": 3.248, "c": 7.177}, "sites": [["Hf", "2g", 0, 0, 0.2574], ["Ta", "1c", 0.5, 0.5, 0], ["Pd", "1d", 0.5, 0.5, 0.5]], "relaxed_in": "r²SCAN", "starting_structure": "a calculated one from the Alexandria database"}, "values": {"plasma_frequency_eV": 5.19, "rms_fermi_velocity_1e5_m_per_s": 5.44, "resistivity_times_mean_free_path_1e-16_ohm_m2": 10.2, "lowest_plasma_frequency_eV": 3.64, "highest_plasma_frequency_eV": 5.81, "resistivity_times_mean_free_path_along_best_axis_1e-16_ohm_m2": 8.33, "resistivity_times_mean_free_path_along_worst_axis_1e-16_ohm_m2": 18.6}, "ground_state": {"method": "r²SCAN", "program": "dft", "energy_above_hull_meV_per_atom": 56, "magnetic_order": "none"}, "notes_on_the_results": {"notes": ["The plasma frequency is 5.81 eV in the ab plane and 3.64 along c, with a root mean square of 5.19. On their own k-mesh, these sums have 0.66 states per eV and atom at the Fermi level.", "The resistivity times λ is 8.33 × 10⁻¹⁶ Ω m² in the ab plane and 18.6 along c, with a harmonic mean of 10.2."]}, "run_times": {"this_property": ["r²SCAN single point with band energies, 3 runs (4 atoms, 576 k-points): from 10 s (bands at 105 k-points) to 22 s (bands at 320 k-points) on 4 vCPUs (AMD EPYC), summing to 45 s.", "BoltzTraP2, band interpolation and Boltzmann transport, 2 runs (4 atoms, 5 bands): 5 s (252 irreducible k-points) and 6 s (105 irreducible k-points) on 4 vCPUs (AMD EPYC).", "Together these used 3.7 vCPU-minutes."]}}